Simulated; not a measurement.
{"formula": "MgNi9Sb2", "space_group": "P4/mmm", "property": "relaxed structure and formation energy", "method": {"name": "r²SCAN", "program": "dft", "known_error": "On magnetic metals in our tests, it missed measured formation enthalpies by 0.08 eV per atom and volumes by 2% on average. Its competing phases and elements may have used any of our builds. Put on one zero, their energies agreed within 0.13 meV per atom in nine of ten, but about one magnetic run in fifty ended in another state."}, "notes": ["A learned potential took the relaxation's first steps, and DFT finished it. No distortion of lower symmetry was looked for, except any that an order of spins or orbitals brings, so the crystal may be unstable against one.", "The values with spin–orbit coupling rest on a further run, with no atom moved and the spins started along c. All the others leave it out.", "The hull is built from a list of measured and predicted phases of these elements, in the same method. Most of those were relaxed by a learned potential and then loosely by DFT, which in a few left the potential's cell as it was.", "In our tests the cohesive energies of 22 transition metals missed by 0.4 eV per atom on average, and a compound carries its elements' errors in proportion.", "The states at the Fermi level are averaged over about 0.1 eV.", "A label such as Ni1 counts that element's sites, in the structure's order.", "The formation energy is relative to hcp Mg, ferromagnetic fcc Ni and rhombohedral Sb.", "Our list of phases has no other structure of this formula, so none was compared.", "r²SCAN can give a metal moments that are too large, or that the real one lacks, and can choose the wrong order."], "structure": {"cell": {"a": 3.673, "c": 10.923}, "sites": [["Mg", "1a", 0, 0, 0], ["Ni", "1c", 0.5, 0.5, 0], ["Ni", "2e", 0, 0.5, 0.5], ["Ni", "2h", 0.5, 0.5, 0.3355], ["Ni", "4i", 0, 0.5, 0.1629], ["Sb", "2g", 0, 0, 0.3272]], "relaxed_in": "r²SCAN", "before_relaxation": {"source": "a calculated one from the Alexandria database", "space_group": "P4/mmm", "cell": {"a": 3.718, "c": 11.014}, "sites": [["Mg", "1a", 0, 0, 0], ["Ni", "1c", 0.5, 0.5, 0], ["Ni", "2e", 0, 0.5, 0.5], ["Ni", "2h", 0.5, 0.5, 0.3356], ["Ni", "4i", 0, 0.5, 0.1638], ["Sb", "2g", 0, 0, 0.3268]]}}, "values": {"formation_energy_eV_per_atom": -0.093, "energy_above_hull_meV_per_atom": 59, "cohesive_energy_eV_per_atom": 4.15, "band_gap_eV": 0.0, "states_at_fermi_level_per_eV_per_atom": 0.47, "unenhanced_sommerfeld_coefficient_mJ_per_K2_per_mol_of_atoms": 1.11, "density_g_per_cm3": 8.97, "volume_Å3_per_atom": 12.28, "magnetic_order": "ferromagnetic", "kind_of_order_is_decided_in_this_method": true, "net_moment_μB_per_formula_unit": 0.93, "formation_energy_with_spin_orbit_eV_per_atom": -0.091, "band_gap_with_spin_orbit_eV": 0.0, "states_at_fermi_level_with_spin_orbit_per_eV_per_atom": 0.47, "dimensions_of_bonding": 3, "is_polar": false, "nearest_neighbours_Å": {"Mg–Ni": 2.56, "Ni–Ni": 2.56, "Ni–Sb": 2.57}, "neighbours": {"Mg": "12 Ni (8 at 2.56 and 4 at 2.60 Å) [cuboctahedron]", "Ni1": "8 Ni at 2.56 Å and 4 Mg at 2.60 Å [cuboctahedron]", "Ni2": "8 Ni (4 at 2.57 and 4 at 2.60 Å) and 4 Sb at 2.63 Å [cuboctahedron]", "Ni3": "8 Ni (4 at 2.57 and 4 at 2.63 Å) and 4 Sb at 2.60 Å [cuboctahedron]", "Ni4": "2 Mg at 2.56 Å, 8 Ni (2 at 2.56, 4 at 2.60 and 2 at 2.63 Å) and 2 Sb at 2.57 Å [cuboctahedron]", "Sb": "12 Ni (4 at 2.57, 4 at 2.60 and 4 at 2.63 Å) [cuboctahedron]"}, "shortest_distances_of_other_pairs_Å": {"Mg–Sb": 3.57, "Mg–Mg": 3.67, "Sb–Sb": 3.67}, "lowest_mixture_of_other_formulas": [{"formula": "Ni", "share_of_atoms": 0.583}, {"formula": "MgNiSb", "space_group": "F-43m", "share_of_atoms": 0.25, "formation_energy_eV_per_atom": -0.439, "structure_is_from": "the Materials Project"}, {"formula": "NiSb", "space_group": "P6_3/mmc", "share_of_atoms": 0.167, "formation_energy_eV_per_atom": -0.255, "structure_is_from": "the Materials Project"}], "energy_above_that_mixture_meV_per_atom": 59}, "notes_on_the_results": {"notes": ["The relaxed crystal is itself among the listed phases, one from Alexandria."]}, "run_times": {"relaxation_and_ground_state": ["The learned potential PET-OMat, first guess at the structure, which DFT may not use (12 atoms): 8 s on 4 vCPUs (AMD EPYC).", "r²SCAN single point, 11 runs (12 atoms): from 14 s (256 k-points, light settings) to 42 s (256 k-points, spin-polarised, light settings) on 4 vCPUs (AMD EPYC), summing to 5.3 min.", "r²SCAN single point, 4 runs (spin-polarised): from 15 s (12 atoms, 588 k-points) to 50 s (24 atoms, 128 k-points, light settings) on 16 vCPUs (AMD EPYC), summing to 2.6 min.", "r²SCAN relaxation, 2 runs (spin-polarised): 27 s (12 atoms, 256 k-points, 5 steps) and 37 s (24 atoms, 128 k-points, 4 steps) on 16 vCPUs (AMD EPYC).", "r²SCAN single point, 2 runs (24 atoms, 128 k-points, spin-polarised, light settings): 80 to 99 s each on 16 vCPUs (AMD EPYC).", "r²SCAN single point with band energies (12 atoms, 588 k-points, bands at 156 k-points, spin-polarised): 30 s on 16 vCPUs (AMD EPYC).", "r²SCAN single point with density of states (12 atoms, 128 k-points, 1,024-point k-mesh for the density of states, spin-polarised): 13 s on 16 vCPUs (AMD EPYC).", "r²SCAN+SOC single point with density of states (12 atoms, 128 k-points, 1,024-point k-mesh for the density of states): 42 s on 16 vCPUs (AMD EPYC).", "Together these used 2.5 vCPU-hours."]}}